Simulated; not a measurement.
{"formula": "C15H15F2NO3", "space_group": "P-1", "property": "refractive index and optical absorption", "method": {"name": "r²SCAN+rVV10 by independent particles, moved to HSE06's gap, without excitons, local fields, phonons or spin–orbit coupling", "program": "dft", "known_error": "In our tests on three crystals of molecules or rare-gas atoms the refractive index was 6 to 9% too high, partly because their relaxed cells are denser than the measured ones."}, "notes": ["Local fields, which are strong in a molecule or a molecular ion, would lower the index most along its bonds, and can halve the birefringence, though they hardly changed a carbonate's.", "The onsets rest on HSE06's gap, which is too narrow in such crystals, and leave out excitons, which lower a real edge and so take back much of that error, or reverse it. In our two tests, that gap lay 0.3 and 0.4 eV above the measured edge of absorption.", "Coordinates of k are in the reciprocal axes of the conventional cell.", "The remaining notes are on the crystal's structure and ground state.", "In a crystal of molecules, the gap in r²SCAN+rVV10 was typically 35 to 45% narrower than by G₀W₀ in our tests."], "structure": {"cell": {"a": 8.218, "b": 8.925, "c": 9.886, "alpha": 69.04, "beta": 73.43, "gamma": 84.43}, "sites": [["C", "2i", 0.027, 0.1448, 0.2984], ["C", "2i", 0.031, 0.4111, 0.2676], ["C", "2i", 0.0489, 0.1248, 0.6493], ["C", "2i", 0.0779, -0.0099, 0.3064], ["C", "2i", 0.1438, 0.8122, 0.6679], ["C", "2i", 0.1563, 0.6361, 0.6918], ["C", "2i", 0.2172, 0.0805, 0.614], ["C", "2i", 0.2202, 0.8671, 1.0091], ["C", "2i", 0.2274, 0.5473, 0.8305], ["C", "2i", 0.2289, 0.3697, 0.8734], ["C", "2i", 0.2607, 0.5975, 0.5539], ["C", "2i", 0.2698, 0.9256, 0.6221], ["C", "2i", 0.3111, 0.2778, 0.2294], ["C", "2i", 0.3662, 0.2842, 0.8388], ["C", "2i", 0.3747, 0.1081, 0.8767], ["H", "2i", 0.0175, 0.2472, 0.6446], ["H", "2i", 0.0876, 0.8351, 0.0629], ["H", "2i", 0.112, 0.303, 0.9357], ["H", "2i", 0.1512, 0.5806, 0.9261], ["H", "2i", 0.2109, 0.9585, 0.2783], ["H", "2i", 0.2149, 0.6636, 0.4557], ["H", "2i", 0.2537, 0.4696, 0.574], ["H", "2i", 0.2945, 0.8165, 0.0901], ["H", "2i", 0.2694, 0.8273, 0.9131], ["H", "2i", 0.3502, 0.1726, 0.3113], ["H", "2i", 0.3485, 0.3873, 0.2379], ["H", "2i", 0.3718, 0.2726, 0.1175], ["H", "2i", 0.356, 0.593, 0.8019], ["H", "2i", 0.3934, 0.6306, 0.5281], ["H", "2i", 0.4035, 0.8967, 0.5933], ["O", "2i", 0.0857, 0.5433, 0.2436], ["O", "2i", 0.225, 0.0397, 0.9592], ["O", "2i", 0.4978, 0.9627, 0.1638], ["N", "2i", 0.1285, 0.2792, 0.26], ["F", "2i", 0.3388, 0.1946, 0.569], ["F", "2i", 0.4823, 0.6438, 0.239]], "relaxed_in": "r²SCAN+rVV10", "starting_structure": "a measured one from the Crystallography Open Database"}, "values": {"refractive_index_at_long_wavelengths": 1.7, "electronic_permittivity": 2.9, "refractive_index_at_589_nm": 1.74, "refractive_index_at_589_nm_by_polarisation": {"at 11° from c": 1.51, "at 26° from a": 1.79, "at 23° from b": 1.9}, "birefringence_at_long_wavelengths": 0.342, "birefringence_at_589_nm": 0.391, "abbe_number": 25, "onset_of_direct_absorption_at_1_per_μm_eV": 3.8, "onset_above_band_gap_eV": 0.05, "onset_of_direct_absorption_at_10_per_μm_eV": 4.71, "direct_absorption_at_589_nm_per_μm": 0, "efficiency_of_an_ideal_solar_cell_0.5_μm_thick_by_direct_absorption_percent": 0.2}, "ground_state": {"method": "r²SCAN+rVV10", "program": "dft", "energy_above_hull_meV_per_atom": 243, "magnetic_order": "none"}, "notes_on_the_results": {"notes": ["Every transition is moved up by 0.87 eV, which makes the least direct gap 3.78 eV, as in HSE06. The band gap in HSE06 is 3.76 eV, and without phonons nothing is absorbed between the two.", "The transition across r²SCAN+rVV10's least direct gap, at the zone-boundary point k = (0.5, 0.5, 0.5), is forbidden or nearly so: its Kane energy 2|p|²/m is under 0.01 eV. The first transition at that point whose mean Kane energy is 1 eV or more lies 1.30 eV higher.", "Some polarisation reaches 1 per μm at 3.79 eV, and each has done so by 4.01 eV. But they don't all reach it at once until 4.93 eV.", "Up to 11 eV, the mean ε₂, smoothed by 0.1 eV, has peaks of 4.1 at 5.1 eV, 3.2 at 6.3 eV, 1.3 at 7.1 eV and 1.0 at 8.6 eV.", "The remaining notes are on the crystal's structure and ground state.", "Its volume ends 9% smaller than in the measured structure from which it began. The calculation leaves out thermal and zero-point expansion."]}, "run_times": {"this_property": ["HSE06 single point with band energies (72 atoms, 18 k-points, bands at 7 k-points): 72 s on 32 vCPUs (Intel Xeon).", "r²SCAN+rVV10 single point with independent-particle optics (72 atoms, 36 k-points, 276 bands, k·p interpolation between the k-points): 51 s on 16 vCPUs (AMD EPYC).", "r²SCAN+rVV10 single point with independent-particle optics (72 atoms, 36 k-points, 1 k-point for the optics, 98 empty bands): 1.7 min on 16 vCPUs (Intel Xeon).", "Together these used 79 vCPU-minutes."]}}